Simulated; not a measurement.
{"material": "amorphous Hf₅₆Si₃₉Y₅ oxide", "family": "amorphous high-κ oxides", "design": {"base": "Hf", "second": "Y", "second_percent": 5, "third": "Si", "third_percent": 39, "fourth": null, "fourth_percent": 0, "nitrogen": 0}, "nominal_atomic_percent": {"Hf": 18.82, "O": 66.39, "Si": 13.11, "Y": 1.68}, "method": "The learned potential PET-MAD-S 1.6 cooled 6 melts of about 100 atoms (starting temperature 4100 to 4500 K) at 90 to 99 K/ps, with its pressure corrected to DFT's, to 45% of their starting temperature, and then to 300 K in a few ps. r²SCAN+rVV10 then relaxed each glass's atoms and volume at 0 K. Springs kept the hot anions from pairing. So fast a quench leaves more disorder than a real glass has, and the composition may really crystallise or unmix. VASP then calculated the cells in r²SCAN+rVV10 at one k-point, without spin. A cell counts as relaxed if no force is over 0.15 eV/Å. A learned potential proposes how the ions follow a strain or a field, and directions in which it slides are pinned. That can leave one cell's modulus a fifth too high. The moduli are Voigt's averages, an upper bound. Neighbours are counted within 1.32 times the cation's usual distance to its three nearest anions, and their means are over the cations. The mean bond length averages each kind of bond's median. The formation energy is from the elements' crystals and molecules, whose runs had their own cutoff and k-meshes, with no correction. The electrons' responses are plain r²SCAN's. The spectrum is of independent electrons on a finer mesh, with the empty bands raised by HSE06's shift. Tauc's line is fitted where α is 30,000 to 200,000 per cm, and no gap is given where it ends well below the cells' lowest transitions. The index is at 633 nm, from ε∞ in a finite field, with that spectrum's dispersion.", "check_against_measurements": {"summary": "Against measurements on dense films and bulk glasses of oxides and oxynitrides, this method's mean error, and its root-mean-square error in a change, were: density 1% low and 5% (45 cases); Young's modulus 18% low and 21% (29 cases); index 1% high and 3% (34 cases); dielectric constant κ 3% low and 37% (76 cases); Tauc gap 13% low and 23% (31 cases, and 1 with no value). Over amorphous materials of all sorts, they were 1% high and 2% for 50 bond lengths, and 1% high and 13% for 53 coordination numbers. No formation energy or thermal conductivity was compared.", "properties": {"density": {"bar": "met", "least_change_taken_as_resolved": "12%"}, "Young's modulus": {"bar": "missed, with an error in a change of 21% (23% among films), against a bar of 11% and 64% for predicting no change", "least_change_taken_as_resolved": "26%"}, "refractive index": {"bar": "missed, with an error in a change of 4.1% among films, against a bar of 3.5% and 19% for predicting no change", "least_change_taken_as_resolved": "7%"}, "dielectric constant κ": {"bar": "missed, with an error in a change of 37% (45% among films), against a bar of 15% and 90% for predicting no change", "least_change_taken_as_resolved": "57%"}, "Tauc gap": {"bar": "missed, with an error in a change of 23%, against a bar of 9% and 39% for predicting no change", "least_change_taken_as_resolved": "26%"}, "mean bond length": {"bar": "missed, with an error in a change of 2.7% among films, against a bar of 2% and 22% for predicting no change", "least_change_taken_as_resolved": "4%"}, "mean coordination number": {"bar": "missed, with an error in a change of 13% (15% among films), against a bar of 10% and 69% for predicting no change", "least_change_taken_as_resolved": "17%"}}}, "density_g_per_cm3": {"mean": 6.476, "standard_error": 0.082, "cells": 6}, "youngs_modulus_gpa": {"mean": 112.157, "standard_error": 2.585, "cells": 6}, "refractive_index": {"mean": 1.867, "standard_error": 0.013, "cells": 4}, "static_dielectric_constant": {"mean": 12.578, "standard_error": 0.471, "cells": 4}, "tauc_gap_ev": {"mean": 5.795, "standard_error": 0.066, "cells": 4}, "mean_coordination": {"mean": 5.381, "standard_error": 0.055, "cells": 6}, "mean_bond_length_angstrom": {"mean": 1.983, "standard_error": 0.007, "cells": 6}, "formation_energy_ev_per_atom": {"mean": -3.4, "standard_error": 0.007, "cells": 6}, "reuss_lower_bound_on_youngs_modulus_gpa": 96.148, "neighbours": {"Hf": {"O": {"number": 6.159, "median_distance_angstrom": 2.106}}, "O": {"Hf": {"number": 1.744, "median_distance_angstrom": 2.106}, "Si": {"number": 0.797, "median_distance_angstrom": 1.63}, "Y": {"number": 0.183, "median_distance_angstrom": 2.349}}, "Si": {"O": {"number": 4.025, "median_distance_angstrom": 1.63}}, "Y": {"O": {"number": 7.3, "median_distance_angstrom": 2.349}}}, "spectrum": {"note": "Near and below the gap it includes the defect states that so fast a quench leaves.", "photon_energy_ev": [4.8, 5.3, 5.8, 6.3, 6.8, 7.3, 7.8, 8.3, 8.8], "epsilon_2": [0.0, 0.001, 0.033, 0.257, 0.906, 1.929, 2.93, 3.594, 3.71]}, "notes_on_the_results": {"remarks": ["HSE06's highest filled and lowest empty levels at Γ, which may be a defect's, lie 5.64, 5.36, 5.75, 5.75 eV apart in the cells. It puts the six levels on each side of the gap 1.15 eV further apart, on average, than r²SCAN does.", "Tauc's line is fitted to the cells' mean r²SCAN spectrum of independent electrons, raised by that much, where α is 30,000 to 200,000 cm⁻¹. α first reaches 10,000 cm⁻¹ at 5.95 eV and 100,000 cm⁻¹ at 6.70 eV.", "The cells' own indices are 1.856, 1.902, 1.865, 1.845, and those cells' mean density is 6.447 g/cm³."]}, "run_times": ["melt and quench on the learned potential PET-MAD-S 1.6 (with VASP's single points, to correct its pressure), 6 runs (98 to 101 atoms): 5,894 to 10,644 s each on 4 vCPUs (AMD EPYC).", "r²SCAN+rVV10 relaxation in VASP, 6 runs (98 to 101 atoms): 284 to 994 s each on 16 vCPUs (AMD EPYC, Intel Xeon).", "r²SCAN response to a field in VASP, 4 runs (98 to 101 atoms): 1,356 to 2,168 s each on 16 vCPUs (AMD EPYC, Intel Xeon).", "r²SCAN+rVV10 force constants in VASP, 4 runs (98 to 101 atoms): 772 to 1,428 s each on 16 vCPUs (AMD EPYC).", "r²SCAN+rVV10 elastic constants in VASP, 6 runs (98 to 101 atoms): 463 to 1,223 s each on 16 vCPUs (AMD EPYC, Intel Xeon).", "HSE06 levels in VASP, 4 runs (98 to 101 atoms): 163 to 280 s each on 16 vCPUs (AMD EPYC, Intel Xeon).", "r²SCAN optical spectrum in VASP, 4 runs (98 to 101 atoms): 575 to 790 s each on 16 vCPUs (AMD EPYC, Intel Xeon)."]}